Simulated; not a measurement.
{"formula": "ZrSnS3", "space_group": "Pnma", "property": "Mössbauer parameters", "of": {"nucleus": "119Sn"}, "method": {"name": "r²SCAN+rVV10", "program": "dft", "known_error": "In our tests its isomer shifts missed 27 measured ones by 0.12 mm/s on average, and its splittings were typically a quarter off, and too large for tin(II)."}, "notes": ["The parameters are for atoms at rest. The splitting has the sign of eQVzz, for the excited nucleus's tabulated quadrupole moment Q of −132 mb (Stone, IAEA, INDC(NDS)-0833, 2021).", "The isomer shift is against CaSnO₃ or SnO₂, from the density at the nucleus by a straight line that is fitted to measured shifts. How well it ranks similar crystals hasn't been tested.", "Spin–orbit coupling is left out, which can move the gradients at and beside Sn. In our tests it moved some heavy elements' by next to nothing, and Bi's in Bi₂Se₃ by over half.", "The remaining notes are on the crystal's structure and ground state.", "The gap in r²SCAN+rVV10 is typically 20 to 30% too narrow, by our tests."], "values": {"sites": {"Sn": {"isomer_shift_mm_per_s": 3.39, "quadrupole_splitting_mm_per_s": 1.05, "Vzz_1e21_V_per_m2": -11.8, "asymmetry": 0.7, "Vzz_axis": "at 47° to its shortest bond (to S)"}}}, "structure": {"cell": {"a": 9.302, "b": 3.728, "c": 13.83}, "sites": [["Zr", "4c", 0.1622, 0.25, 0.0484], ["Sn", "4c", 0.0445, 0.25, 0.6715], ["S", "4c", 0.0113, 0.25, 0.8921], ["S", "4c", 0.1702, 0.25, 0.4928], ["S", "4c", 0.2719, 0.25, 0.2167]], "relaxed_in": "r²SCAN+rVV10", "starting_structure": "a measured one from the Crystallography Open Database"}, "ground_state": {"method": "r²SCAN+rVV10", "program": "dft", "energy_above_hull_meV_per_atom": 0, "magnetic_order": "none"}, "notes_on_the_results": {"notes": ["By Löwdin's projections, Sn's valence shell holds 1.81 s and 1.69 p electrons, of which the p orbital along the axis of Vzz holds 0.66 electrons, and the two across it 0.51 each on average. These counts move charge from anions to cations, so they compare only between sites with like neighbours, and to about 0.03 electron. So small an imbalance says little about the gradient. In a few test crystals an s electron was worth about +3.6 mm/s of shift, and a p electron −0.4."]}, "run_times": {"this_property": ["r²SCAN+rVV10 single point with electric field gradients (20 atoms, 84 k-points): 13 s on 16 vCPUs (AMD EPYC).", "r²SCAN+rVV10 single point (20 atoms, 84 k-points): 9 s on 16 vCPUs (AMD EPYC).", "Together these used 5.9 vCPU-minutes."]}}